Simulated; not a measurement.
{"formula": "HfTi4Ni", "space_group": "P4/mmm", "property": "plasma frequency and Fermi velocity", "method": {"name": "r²SCAN", "program": "The DFT code and BoltzTraP2 26.3.1", "known_error": "In our tests on 28 metals, its plasma frequencies missed the measured ones by 13% in the median and were mostly too high, most of all in the magnets Fe and FeSn, at 1.7 and 2.6 times the measured."}, "notes": ["BoltzTraP2 interpolated the bands from 198 irreducible k-points. The sums over the Fermi surface are at 300 K, without spin–orbit coupling. The plasma frequency is Drude's, unscreened. All electrons are taken to have one mean free path λ, which isn't calculated. Correlations that make electrons heavier are left out."], "values": {"plasma_frequency_eV": 3.62, "rms_fermi_velocity_1e5_m_per_s": 2.84, "resistivity_times_mean_free_path_1e-16_ohm_m2": 11.3, "lowest_plasma_frequency_eV": 3.11, "highest_plasma_frequency_eV": 3.85, "resistivity_times_mean_free_path_along_best_axis_1e-16_ohm_m2": 9.87, "resistivity_times_mean_free_path_along_worst_axis_1e-16_ohm_m2": 15.9}, "structure": {"cell": {"a": 2.982, "c": 11.273}, "sites": [["Hf", "1a", 0, 0, 0], ["Ti", "2g", 0, 0, 0.3646], ["Ti", "2h", 0.5, 0.5, 0.1982], ["Ni", "1d", 0.5, 0.5, 0.5]], "relaxed_in": "r²SCAN", "starting_structure": "a calculated one from the Alexandria database"}, "ground_state": {"method": "r²SCAN", "program": "dft", "energy_above_hull_meV_per_atom": 83, "magnetic_order": "none"}, "notes_on_the_results": {"notes": ["The plasma frequency is 3.85 eV in the ab plane and 3.11 along c, with a root mean square of 3.62. On their own k-mesh, these sums have 1.04 states per eV and atom at the Fermi level.", "The resistivity times λ is 9.87 × 10⁻¹⁶ Ω m² in the ab plane and 15.9 along c, with a harmonic mean of 11.3."]}, "run_times": {"this_property": ["r²SCAN single point with band energies, 3 runs (6 atoms, 484 k-points): from 18 s (bands at 84 k-points) to 34 s (bands at 320 k-points) on 4 vCPUs (Intel Xeon), summing to 78 s.", "BoltzTraP2, band interpolation and Boltzmann transport, 2 runs (6 atoms, 8 bands): 4 s (84 irreducible k-points) and 4 s (198 irreducible k-points) on 4 vCPUs.", "Together these used 5.7 vCPU-minutes."]}}